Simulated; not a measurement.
{"formula": "Y6RhSn2", "space_group": "P-62m", "property": "plasma frequency and Fermi velocity", "method": {"name": "r²SCAN", "program": "The DFT code and BoltzTraP2 26.3.1", "known_error": "In our tests on 28 metals, its plasma frequencies missed the measured ones by 13% in the median and were mostly too high, most of all in the magnets Fe and FeSn, at 1.7 and 2.6 times the measured."}, "notes": ["BoltzTraP2 interpolated the bands from 90 irreducible k-points. The sums over the Fermi surface are at 300 K, without spin–orbit coupling. The plasma frequency is Drude's, unscreened. All electrons are taken to have one mean free path λ, which isn't calculated. Correlations that make electrons heavier are left out.", "These are the figures of the magnetic order that is given, and can change much with that order.", "The remaining notes are on the crystal's structure and ground state.", "r²SCAN can give a metal moments that are too large, or that the real one lacks, and can choose the wrong order."], "values": {"plasma_frequency_eV": 2.27, "rms_fermi_velocity_1e5_m_per_s": 2.76, "resistivity_times_mean_free_path_1e-16_ohm_m2": 31.1, "lowest_plasma_frequency_eV": 1.34, "highest_plasma_frequency_eV": 3.44, "resistivity_times_mean_free_path_along_best_axis_1e-16_ohm_m2": 14.9, "resistivity_times_mean_free_path_along_worst_axis_1e-16_ohm_m2": 68.1, "spin_polarisation_of_current_percent": 6}, "structure": {"cell": {"a": 8.385, "c": 4.098}, "sites": [["Y", "3f", 0.4039, 0, 0], ["Y", "3g", 0.7587, 0, 0.5], ["Rh", "1a", 0, 0, 0], ["Sn", "2d", "1/3", "2/3", 0.5]], "relaxed_in": "r²SCAN", "starting_structure": "a calculated one from the Alexandria database"}, "ground_state": {"method": "r²SCAN", "program": "dft", "energy_above_hull_meV_per_atom": 50, "magnetic_order": "ferromagnetic"}, "notes_on_the_results": {"notes": ["The plasma frequency is 1.34 eV in the ab plane and 3.44 along c, with a root mean square of 2.27.", "The resistivity times λ is 68.1 × 10⁻¹⁶ Ω m² in the ab plane and 14.9 along c, with a harmonic mean of 31.1.", "The mean plasma frequency is 1.65 eV for the majority spin and 1.55 eV for the minority spin, which add in squares. In these sums the two spins have 0.57 and 0.14 states per eV and atom, with root-mean-square velocities of 2.25 and 4.23 × 10⁵ m/s. With one relaxation time, the current's spin polarisation is 6%, in favour of the majority spin."]}, "run_times": {"this_property": ["r²SCAN single point with band energies, 3 runs (9 atoms, 432 k-points, spin-polarised): from 21 s (bands at 42 k-points) to 51 s (bands at 320 k-points) on 16 vCPUs (AMD EPYC), summing to 1.7 min.", "BoltzTraP2, band interpolation and Boltzmann transport, 2 runs (9 atoms): 4 s (13 bands, 42 irreducible k-points) and 5 s (14 bands, 90 irreducible k-points) on 4 vCPUs (AMD EPYC).", "Together these used 28 vCPU-minutes."]}}